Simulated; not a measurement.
{"material": "amorphous Al₆₀Zn₂₇P₁₃ oxide", "nominal_atomic_percent": {"Al": 24.05, "O": 59.92, "P": 5.21, "Zn": 10.82}, "how_its_cells_were_made": "The learned potential PET-MAD-S 1.6 cooled 6 melts of about 100 atoms (starting temperature 3000 to 3700 K) at 66 to 81 K/ps, with its pressure corrected to DFT's, to 45% of their starting temperature, and then to 300 K in a few ps. VASP, in r²SCAN+rVV10 without spin, then relaxed each glass's atoms and volume at 0 K. Springs kept the hot anions from pairing. So fast a quench leaves more disorder than a real glass has, and the composition may really crystallise or unmix.", "cell": "Number 3 of 6. One cell's values scatter about the glass's.", "atoms_in_the_cell": {"Al": 24, "O": 61, "P": 6, "Zn": 10}, "structure": {"method": "A learned potential's quench, last relaxed in r²SCAN+rVV10 by our DFT code.", "cubic_cell_side_angstrom": 10.744, "positions_angstrom": {"Al": [[10.69, 0.84, 8.71], [8.8, 2.26, 10.34], [4.5, 7.73, 7.15], [0.23, 5.4, 1.43], [10.26, 6.01, 7.16], [8.59, 0.93, 2.36], [7.87, 5.38, 3.1], [5.43, 0.01, 8.3], [5.9, 4.15, 1.13], [5.73, 1.34, 2.9], [4.0, 5.52, 5.79], [4.53, 3.34, 3.89], [2.34, 6.67, 3.6], [9.96, 3.21, 6.56], [3.6, 1.04, 5.52], [8.28, 9.68, 9.5], [3.99, 6.48, 0.13], [2.57, 5.24, 8.41], [10.43, 7.73, 9.85], [3.68, 0.84, 0.3], [6.25, 1.24, 10.73], [8.49, 5.38, 10.73], [9.64, 3.47, 3.57], [1.86, 3.68, 4.72]], "O": [[4.75, 9.13, 8.21], [3.56, 6.18, 7.32], [0.07, 2.49, 7.91], [7.39, 5.14, 1.34], [9.1, 4.71, 6.84], [8.93, 10.02, 2.49], [1.6, 0.47, 8.47], [7.56, 5.88, 9.36], [3.3, 3.63, 8.34], [5.5, 7.04, 10.1], [3.0, 10.07, 10.5], [6.49, 3.06, 7.31], [2.52, 2.44, 5.76], [6.17, 6.02, 3.42], [4.69, 1.6, 4.28], [7.83, 1.53, 0.86], [4.91, 7.07, 5.39], [9.48, 10.34, 8.31], [8.14, 1.94, 8.76], [9.95, 2.06, 2.57], [10.25, 7.65, 3.21], [2.88, 8.61, 6.62], [1.35, 9.38, 1.53], [0.07, 3.46, 4.94], [5.67, 3.12, 2.55], [4.72, 1.16, 9.6], [6.03, 8.57, 3.71], [2.86, 10.37, 4.82], [2.68, 5.88, 9.96], [1.88, 8.14, 4.38], [6.81, 10.63, 9.73], [8.0, 3.88, 4.1], [6.0, 6.76, 7.64], [3.28, 7.92, 0.83], [1.34, 8.33, 9.97], [6.12, 3.08, 10.48], [2.88, 3.49, 3.29], [8.97, 8.74, 5.21], [10.03, 6.33, 0.2], [2.58, 1.99, 0.88], [0.76, 9.74, 6.0], [7.24, 0.8, 3.5], [2.44, 5.4, 4.95], [4.42, 5.03, 1.03], [6.76, 0.56, 7.18], [5.16, 0.72, 1.34], [4.01, 7.07, 3.16], [1.62, 5.94, 2.25], [8.58, 2.07, 6.31], [0.86, 5.11, 7.93], [10.51, 6.81, 5.59], [9.42, 8.93, 10.63], [9.21, 3.91, 10.24], [10.08, 7.44, 8.16], [5.08, 4.29, 5.26], [10.31, 1.36, 10.37], [0.89, 3.99, 0.56], [8.36, 6.53, 4.35], [9.69, 4.9, 2.54], [7.42, 8.29, 8.9], [4.09, 0.7, 7.16]], "P": [[2.21, 8.89, 0.39], [6.59, 7.02, 9.02], [7.49, 1.87, 7.38], [9.57, 7.44, 4.54], [2.06, 9.21, 5.43], [5.35, 7.23, 3.85]], "Zn": [[2.41, 2.05, 7.74], [2.76, 3.99, 1.31], [7.17, 4.25, 5.83], [9.97, 9.06, 6.94], [0.68, 2.02, 1.11], [7.67, 9.59, 3.89], [2.89, 9.9, 8.2], [5.04, 3.14, 8.85], [10.23, 8.97, 1.74], [0.27, 3.92, 9.43]]}}, "density": {"method": "The volume that VASP's r²SCAN+rVV10 gave after the learned potential's quench.", "known_error": "It was 4% from the measured density (root mean square) in 45 oxide glasses and dense films.", "g_per_cm3": 3.3}, "thermal_conductivity": {"method": "Calculated by the harmonic theory of Allen and Feldman, in r²SCAN+rVV10 without spin, by our plane-wave PAW DFT code. That relaxed the cell's atoms again at its volume, to 0.003 eV/Å, and found its force constants by perturbation theory, at 500 eV and Γ. They were interpolated to 4×4×4 wavevectors, with the long-ranged forces of the Born charges. A mode's diffusivity sums its couplings to the others by the heat flux, and we gave that sum's delta function a Gaussian's standard deviation of 1.4 meV, which is four spacings of the lower half of the modes. The modes have Bose–Einstein statistics, and the structure is frozen at every temperature. Anharmonicity, the long free paths of sound waves, any electrons' heat and a film's interfaces are left out.", "known_error": "It usually reads low, and it failed its check on films. For about 55 bulk oxide glasses at room temperature, it gave a median 0.8 of the measured value, and 0.65 to 1.1 for eight in ten. About a quarter of those were measured as diffusivities, which we multiplied by our own heat capacities. For 19 oxide and nitride films the median was 0.8 too, but that range was 0.5 to 1.6, and it predicted the changes between one laboratory's films no better than assuming none. In–Zn and In–Ga–Zn oxides read 0.45 to 0.75, and no oxide of Hf or Zr could be checked. Other temperatures are nearly unchecked, and the cold values can be much lower still, as Si₃N₄'s was at 100 K.", "at_300_k_w_per_m_k": 0.908, "along_x_y_and_z_at_300_k_w_per_m_k": [1.01, 0.869, 0.841], "by_temperature_w_per_m_k": {"100 K": 0.426, "150 K": 0.609, "200 K": 0.742, "250 K": 0.838, "300 K": 0.908, "400 K": 1.0, "500 K": 1.05, "600 K": 1.09}}, "dielectric_response": {"method": "Perturbation theory in r²SCAN+rVV10 by our DFT code, on a shifted 2×2×2 mesh, with the ions' part from the harmonic modes at Γ. One soft mode can dominate that part in a cell.", "known_error": "These weren't themselves checked against measurements. In 356 oxide cells both constants were a median 2% above those of a method in VASP, whose static constant erred by about 25% against measured oxides. That one was 1.6 to 1.8 times too high for five of nine films with much La or Zr, and only 0.4 to 0.6 of the four highest measured constants, those of Nb₂O₅, SrTa₂O₆, LaLuO₃ and a bismuth borate.", "electronic_dielectric_constant": 2.72, "static_dielectric_constant": 7.37, "mean_born_charges_e": {"Al": 2.69, "O": -1.74, "P": 3.51, "Zn": 2.08}}, "run_times": ["r²SCAN+rVV10 relaxation, perturbation theory with a field and Allen–Feldman sums in our DFT code (101 atoms): 500 s on 16 vCPUs (AMD EPYC)."]}